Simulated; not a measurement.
{"formula": "SrIn2O4", "space_group": "Pnma", "property": "point defect", "of": {"defect": "interstitial H"}, "method": {"name": "DD-RSH-CAM supercell at one k-point, with the atoms relaxed from where r²SCAN left them after a search in PBEsol, and corrected for its size, with r²SCAN's changes of energy in a larger supercell of 168 atoms", "program": "VASP 6.6.1, with our DFT code for the band gap and the permittivities, and pydefect 0.10.1 for the correction", "known_error": "Hydrogen's levels were 0.13 eV from measured ones on average in eight semiconductors, though in wide gaps it came out deep where a shallow state is also seen; those tests had no larger supercell and no relaxation in the hybrid."}, "notes": ["Charges from +1 to −1 were calculated, in a supercell of 84 atoms whose images lie 9.8 Å apart. There, at one mean-value k-point, away from Γ, VASP relaxed 30 defect structures with PBEsol, and then, with r²SCAN, the best at each charge that the defect held. A relaxation stops, often at its first step in the second functional, once it is predicted to gain under 4 meV more in the first or 8 meV in the second, and that gain is counted. One that runs out of steps may have up to 50 meV left. The size correction (after Kumagai and Oba) uses a static permittivity of 12.5 to 14.5 by axis.", "Only its likeliest places were calculated, so a lower one may have been missed. Only the nearest neighbours are listed, so longer bonds may be left out.", "The remaining notes are on the crystal's structure and ground state.", "The gap in r²SCAN is typically 20 to 30% too narrow, by our tests."], "caution": "Some of these results are doubtful; see the notes after them.", "structure": {"cell": {"a": 9.85, "b": 3.276, "c": 11.531}, "sites": [["Sr", "4c", 0.2442, 0.25, 0.1526], ["In", "4c", 0.0695, 0.25, 0.3887], ["In", "4c", 0.0812, 0.25, 0.8939], ["O", "4c", 0.0805, 0.25, 0.5745], ["O", "4c", 0.2933, 0.25, 0.8334], ["O", "4c", 0.3792, 0.25, 0.5211], ["O", "4c", 0.4773, 0.25, 0.2828]], "relaxed_in": "r²SCAN", "starting_structure": "a measured one from the Crystallography Open Database"}, "values": {"host_band_gap_eV": 4.59, "stable_charges": [1, 0], "transition_levels": [{"charges": "+1/0", "above_valence_band_eV": 4.57, "below_conduction_band_eV": 0.02, "kind": "shallow donor"}]}, "ground_state": {"method": "r²SCAN", "program": "our DFT code", "energy_above_hull_meV_per_atom": 0, "magnetic_order": "none"}, "notes_on_the_results": {"notes": ["VASP then relaxed the perfect cell and three of the defect's structures in DD-RSH-CAM, on the same lattice. The perfect cell's atoms moved by up to 0.03 Å, which gained 0.12 eV, and the defect's structures were given the same moves beforehand. The valence-band top is the perfect cell's highest level, moved by r²SCAN's step from its k-point to the true top. The gap of 4.59 eV is DD-RSH-CAM's by our DFT code on r²SCAN's structure, plus the 0.03 eV by which relaxing widened it at the cell's k-point. DD-RSH-CAM's share of exact exchange falls from 100% at short range to 24% at long range, which is the inverse of the crystal's electronic permittivity, and is half way between at 0.3 Å.", "With r²SCAN, VASP also relaxed the states that are stable or nearly so in a larger supercell, of 168 atoms whose images lie 13.9 Å apart, and corrected them likewise. That changed their energies by 0.00 eV at +1. DD-RSH-CAM wasn't run in that cell, and its energies at those charges are given the same changes.", "As the Fermi level rises through the gap, the defect's charge goes from +1 to 0. (+1/0) is shallow: no deeper state of its electron was found, and a hydrogen-like model with a calculated band mass of 0.27 free-electron masses binds it by roughly 0.021 eV. No negative state was found to be stable in the gap.", "Counting from the valence-band top, the study from r²SCAN's energies, in HSE06's gap of 3.5 eV, has (+1/0) shallow, about 0.021 eV from the conduction-band bottom by a hydrogen-like model.", "At a charge of +1, it has 1 O at 0.98 Å.", "In DD-RSH-CAM some of the charge is in a band at a charge of 0, so that state is left out.", "The defect's own relaxation in DD-RSH-CAM gained 0.06 eV at +1 and 0.03 eV at −1.", "From H₂ gas at 1000 K and 1 bar, whatever else that would form, H⁺ costs −2.92 eV with the Fermi level at the valence-band top.", "These further numbers aren't settled. A state at a charge of 0 isn't counted, since some of the charge is in a band. If it is counted, then by DD-RSH-CAM's own states, at +1, 0 and −1, (+1/0) lies 0.20 eV inside the conduction band. The energy of so spread an electron depends on the cell. At its one k-point, the perfect crystal's lowest empty level lies 0.79 eV above the conduction-band bottom, and the electron gains up to 0.41 eV by exchange with itself.", "A shallow level's depth isn't the hybrid's own, since the model takes its mass and permittivity from the study in r²SCAN. In our tests on nine oxides of Zn, Cd or main-group metals, DD-RSH-CAM's gap was always wider than the measured one, by 0.7 eV on average. So this gap may be too wide, and levels may lie nearer one edge or both than is given."]}, "run_times": {"this_property": ["Our DFT code, r²SCAN DFPT permittivity and Born charges with their ground state (28 atoms, 48 k-points, further k-points of its own for the field's response): 88 s on 16 vCPUs (AMD EPYC).", "Our DFT code, RPA@r²SCAN dielectric matrix at one q-point with its ground state (28 atoms, 3 k-points, 1,552 empty bands, 150 eV screening cutoff): 34 s on 16 vCPUs (AMD EPYC).", "Our DFT code, DD-RSH-CAM single point (28 atoms, 24 k-points): 81 s on 16 vCPUs (AMD EPYC).", "Our DFT code, DD-RSH-CAM's screened stand-in single point with band energies (28 atoms, 24 k-points, bands at 7 k-points): 3.5 min on 16 vCPUs (AMD EPYC).", "Our DFT code, r²SCAN single point (28 atoms, 24 k-points): 14 s on 4 vCPUs (Intel Xeon 6975P-C).", "Our DFT code, HSE06 single point with band energies (28 atoms, 24 k-points, bands at 7 k-points): 2.5 min on 16 vCPUs (AMD EPYC).", "Our DFT code, r²SCAN single point with band energies (28 atoms, 81 k-points, bands at 4 k-points): 41 s on 4 vCPUs (Intel Xeon Platinum 8259CL).", "Our DFT code, r²SCAN DFPT Γ-point phonons, permittivity and Born charges with their ground state (28 atoms, 48 k-points, further k-points of its own for the field's response): 22 min on 4 vCPUs (Intel Xeon Platinum 8259CL).", "pydefect, finite-size charge corrections, 32 runs: 2 to 3 s each on 4 vCPUs, summing to 85 s.", "Its runs, timed or not, include those on the perfect crystal, and the semilocal search for the defect's structures."]}}